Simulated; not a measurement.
{"formula": "WN2", "space_group": "Fd-3m", "property": "orbital make-up of the electronic states", "method": {"name": "r²SCAN, with Löwdin's projections of the states", "program": "our DFT code", "known_error": "In our tests on 61 crystals, our DFT code and VASP agreed within 0.05 eV on a centre and 1 point on a share nine times in ten, but another choice of orbitals often changes a share by 10 to 60% of itself, and typically moves a centre by 0.1 eV, or by 0.3 for an early metal's d and 0.7 for a metal's p."}, "notes": ["Our DFT code projects the states on free atoms' orbitals, made orthogonal by Löwdin's method, and our own script averages over energy, so counts and shares are approximate.", "A shell's centre is the mean energy of the middle 80% of its filled states, over all its element's atoms, and its marks are the means around their 10% and 90% points. Its count includes its share of the bonds, so a formally empty shell has one too.", "What a shell has below the lowest energy that is counted, as in the 2s bands of N, O and F, is left out, so its count can be short.", "Energies are from the valence-band top, and states are counted down to −12 eV. A shell may have gaps between its marks, so its centre is a mean and needn't be a level. Weight in a distant band can pull a mark far out, and the centre too.", "The shares of the highest filled and the lowest empty state are means over any states that are degenerate with them. Those within 0.3 eV can differ, since a flatter band nearby can outweigh that state.", "The rest of the states lies in shells that aren't named, such as most elements' outer s, or in no orbital, as between the atoms. Most metals' empty p shells aren't projected on, so their neighbours' counts and shares take in part of that weight.", "These states are calculated without spin–orbit coupling, which would split W 5d."], "caution": "The crystal's structure or ground state is in some doubt; see the notes after the results.", "structure": {"origin_choice": 2, "cell": {"a": 8.504}, "sites": [["W", "8a", 0.125, 0.125, 0.125], ["N", "16c", 0, 0, 0]], "relaxed_in": "r²SCAN", "starting_structure": "a calculated one from the Materials Project"}, "values": {"filled_shells": {"W 5d": {"electrons_per_atom": 3.4, "centre_eV": -4.03, "lower_mark_eV": -5.1, "upper_mark_eV": -1.9}, "N 2p": {"electrons_per_atom": 4.1, "centre_eV": -2.84, "lower_mark_eV": -5.0, "upper_mark_eV": -0.6}}, "shares_within_0.3_eV_of_the_valence_band_top_percent": {"N 2p": 94, "W 5d": 5, "the rest": 2}, "shares_within_0.3_eV_of_the_conduction_band_bottom_percent": {"W 5d": 89, "N 2p": 10, "the rest": 1}, "shares_of_the_highest_filled_state_percent": {"N 2p": 99, "the rest": 1}, "shares_of_the_lowest_empty_state_percent": {"W 5d": 100}}, "ground_state": {"method": "r²SCAN", "program": "our DFT code", "energy_above_hull_meV_per_atom": 166, "magnetic_order": "none"}, "notes_on_the_results": {"notes": ["The remaining notes are on the crystal's structure and ground state.", "The crystal's relaxation moved far from the starting structure.", "The crystal's relaxation began in space group I-42d with 6 atoms in the primitive cell, and ended within 0.03 Å of the higher symmetry of space group Fd-3m.", "Another structure of this formula, one from the Materials Project in space group P6_3/mmc, lies 59 meV per atom below the crystal.", "At its size, the gap in r²SCAN is typically 20 to 40% too narrow, by our tests, and can be under half the real one."]}, "run_times": {"this_property": ["Our DFT code, r²SCAN single point with density of states (6 atoms, 6×6×6 k-mesh, 11×11×11 k-mesh for the density of states): 21 s on 4 vCPUs (AMD EPYC)."]}}